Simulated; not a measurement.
{"formula": "K5PaTe5", "space_group": "C2/m", "property": "electric field gradients and quadrupole couplings", "method": {"name": "r²SCAN+rVV10", "program": "dft", "known_error": "In our tests on 74 crystals, 83 quadrupole couplings of various elements lay typically 10% from the measured ones, and within 25% four times in five, though small ones can be far off."}, "notes": ["The gradients are for atoms at rest. Vzz is the tensor's principal value of largest size. A coupling is the size of eQVzz/h, for the isotope's tabulated quadrupole moment Q (Stone, IAEA, INDC(NDS)-0833, 2021). A site's number counts its element's sites in the structure's order. The gradients are calculated with harder PAW data than usual, which can change the gradients at elements other than Pa by about a tenth.", "Spin–orbit coupling is left out, which can move the gradients at and beside Pa and Te. In our tests it moved some heavy elements' by next to nothing, and Bi's in Bi₂Se₃ by over half.", "The remaining notes are on the crystal's structure and ground state.", "Few compounds of Pa have been made, so a missing competing phase is likelier than usual.", "The gap in r²SCAN+rVV10 is typically 20 to 30% too narrow, by our tests.", "With spin–orbit coupling a gap in r²SCAN+rVV10 is usually too narrow, so it needn't be nearer the real one than the gap without."], "caution": "Some of these results are doubtful; see the notes after them.", "structure": {"cell": {"a": 15.93, "b": 6.517, "c": 9.455, "beta": 109.07}, "sites": [["K", "2a", 0, 0, 0], ["K", "4i", 0.3032, 0, 0.1813], ["K", "4i", 0.3244, 0, 0.6545], ["Pa", "2c", 0, 0, 0.5], ["Te", "2d", 0, 0.5, 0.5], ["Te", "4i", 0.1369, 0, 0.3494], ["Te", "4i", 0.1445, 0, 0.8001]], "relaxed_in": "r²SCAN+rVV10", "starting_structure": "a calculated one from the Alexandria database"}, "values": {"sites": {"K1": {"Vzz_1e21_V_per_m2": 4.42, "asymmetry": 0.33, "isotope": "39K", "quadrupole_coupling_size_MHz": 6.44, "highest_NQR_line_MHz": 3.28}, "K2": {"Vzz_1e21_V_per_m2": 1.77, "asymmetry": 0.99, "isotope": "39K", "quadrupole_coupling_size_MHz": 2.59, "highest_NQR_line_MHz": 1.49}, "K3": {"Vzz_1e21_V_per_m2": 2.08, "asymmetry": 0.53, "isotope": "39K", "quadrupole_coupling_size_MHz": 3.03, "highest_NQR_line_MHz": 1.59}, "Pa": {"Vzz_1e21_V_per_m2": 31.9, "asymmetry": 0.2, "Vzz_axis": "along b (towards a neighbouring Te)"}, "Te1": {"Vzz_1e21_V_per_m2": 15.0, "asymmetry": 0.06}, "Te2": {"Vzz_1e21_V_per_m2": -4.31, "asymmetry": 0.66}, "Te3": {"Vzz_1e21_V_per_m2": 4.91, "asymmetry": 0.53}}}, "ground_state": {"method": "r²SCAN+rVV10", "program": "dft", "energy_above_hull_meV_per_atom": 56, "magnetic_order": "none"}, "notes_on_the_results": {"notes": ["Where the asymmetry is near 1, Vzz's sign and axis say little."]}, "run_times": {"this_property": ["r²SCAN+rVV10 single point with electric field gradients (11 atoms, 100 k-points, 800 eV cutoff): 83 s on 16 vCPUs (Intel Xeon)."]}}